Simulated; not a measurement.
{"formula": "Sr2Bi2Se5", "space_group": "P-3m1", "property": "surface energy and band edges", "of": {"face": "(0 0 0 1)", "termination": "Se, with Bi at 1.48 Å beneath it as cut"}, "method": {"name": "r²SCAN+rVV10 on a slab, with HSE06 for the band edges that are marked so", "program": "dft", "known_error": "In our tests on ten faces, ionisation energies were on average 0.4 eV off in HSE06 and 0.8 in r²SCAN, and up to 1.1 and 1.7 too low (MgO), and seven faces' affinities 0.3 and 0.4 eV off on average, and up to 0.9 and 1.2; the surface energy is untested."}, "notes": ["Layers, chains or molecules can stay where the learned potential left them, with forces under the limit, so the outer atoms' moves are unsure.", "The cut breaks no bond between nearest neighbours.", "The slab is bare and stoichiometric. A learned potential (PET-OMat) chose its cut and starting positions, from which r²SCAN+rVV10 relaxed it, with its middle held. A reconstruction may have been missed.", "The remaining notes are on the crystal's structure and ground state.", "The ground state's two gaps alone don't show whether spin–orbit coupling has inverted the bands.", "Without spin–orbit coupling, the gap in r²SCAN+rVV10 of a compound of Pb, Bi or Po can be far wider than the real one, as it is in PbTe and Bi₂Te₃.", "With spin–orbit coupling a gap in r²SCAN+rVV10 is usually too narrow, unless the bands are inverted, so it needn't be nearer the real one than the gap without."], "caution": "Some of these results are doubtful; see the notes after them.", "structure": {"cell": {"a": 4.27, "c": 16.909}, "sites": [["Sr", "2d", "1/3", "2/3", 0.1094], ["Bi", "2c", 0, 0, 0.3316], ["Se", "1a", 0, 0, 0], ["Se", "2d", "1/3", "2/3", 0.4189], ["Se", "2d", "1/3", "2/3", 0.7819]], "relaxed_in": "r²SCAN+rVV10", "starting_structure": "a calculated one, made by putting other elements into a structure from the Materials Project or the Crystallography Open Database and relaxing it with the learned potential PET-OMat", "slab": {"atoms": 18, "thickness_A": 33.8, "surface_cell": {"a": 4.27, "b": 4.27, "gamma": 120.0}}}, "values": {"surface_energy_J_per_m2": 0.15, "cleavage_energy_meV_per_A2": 18.4, "ionisation_energy_eV": 5.95, "electron_affinity_eV": 4.99, "ionisation_energy_hse06_eV": 6.14, "electron_affinity_hse06_eV": 4.9, "gap_at_face_eV": 0.96, "tensile_surface_stress_averaged_over_directions_N_per_m": 0.2, "outer_atoms_move_out_from_slab_middle_A": {"Se": 0.0}}, "ground_state": {"method": "r²SCAN+rVV10", "program": "dft", "energy_above_hull_meV_per_atom": 36, "magnetic_order": "none"}, "notes_on_the_results": {"notes": ["The values leave out spin–orbit coupling, which takes the crystal's gap from 0.96 to 0.38 eV, and can move both band edges. If it inverts the bands, the real face may have states that cross the gap."]}, "run_times": {"this_property": ["The learned potential PET-OMat, first guess at the structure, which DFT may not use (9 atoms): 9 s on 4 vCPUs (AMD EPYC).", "The learned potential PET-OMat, screening and relaxations of candidate slabs (at most 128 atoms, 14 faces): 3.5 min on 16 vCPUs (AMD EPYC).", "r²SCAN+rVV10 relaxation in a fixed cell (9 atoms, 36 k-points, cell with vacuum, 4 steps): 8 s on 4 vCPUs (Intel Xeon 6975P-C).", "r²SCAN+rVV10 single point, 2 runs (9 atoms): 6 s (49 k-points, cell with vacuum) and 6 s (98 k-points) on 4 vCPUs (Intel Xeon 6975P-C).", "r²SCAN+rVV10 relaxation in a fixed cell (18 atoms, 36 k-points, cell with vacuum, 2 steps): 10 s on 16 vCPUs (Intel Xeon).", "r²SCAN+rVV10 single point, 2 runs (cell with vacuum): 8 s (9 atoms, 16 k-points) and 32 s (18 atoms, 49 k-points) on 4 vCPUs (Intel Xeon).", "r²SCAN+rVV10 single point with band energies (18 atoms, 49 k-points, bands at 16 k-points, cell with vacuum): 16 s on 16 vCPUs (Intel Xeon).", "r²SCAN+rVV10 single point with band energies (9 atoms, 98 k-points, bands at 1 k-point): 12 s on 4 vCPUs (Intel Xeon).", "HSE06 single point (9 atoms, 98 k-points): 28 s on 16 vCPUs (AMD EPYC).", "HSE06 single point (9 atoms, 16 k-points, cell with vacuum): 13 s on 16 vCPUs (Intel Xeon).", "Together these used 80 vCPU-minutes."]}}